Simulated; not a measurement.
{"formula": "Mg3CdO4", "space_group": "Cmmm", "property": "band gap", "method": {"name": "HSE06, without phonons or spin–orbit coupling, but for the values that name the coupling", "program": "dft", "known_error": "In our tests on 31 oxides and halides of Zn, Cd, Ga, In, Ge, Sn or Sb, HSE06's gap was nearly always narrower than the measured one, by 0.55 eV on average."}, "notes": ["Coordinates of k are in the reciprocal axes of the conventional cell."], "values": {"band_gap_eV": 4.0, "gap_type": "indirect", "valence_top_at": "zone-boundary point k = (0, 0, 0.5)", "conduction_bottom_at": "Γ", "least_direct_gap_eV": 4.24, "least_direct_gap_at": "Γ", "band_gap_with_spin_orbit_eV": 4.0}, "structure": {"cell": {"a": 6.186, "b": 8.719, "c": 3.07}, "sites": [["Mg", "2a", 0, 0, 0], ["Mg", "4f", 0.25, 0.25, 0.5], ["Cd", "2b", 0.5, 0, 0], ["O", "4h", 0.2282, 0, 0.5], ["O", "4i", 0, 0.2402, 0]], "relaxed_in": "r²SCAN", "starting_structure": "a calculated one from the Alexandria database"}, "ground_state": {"method": "r²SCAN", "program": "dft", "energy_above_hull_meV_per_atom": 77, "band_gap_eV": 3.09, "magnetic_order": "none"}, "notes_on_the_results": {"notes": ["Spin–orbit coupling doesn't change the gap in r²SCAN on this structure, and so is taken not to change HSE06's."]}, "run_times": {"this_property": ["HSE06 single point with band energies (8 atoms, 54 k-points, bands at 5 k-points): 10 s on 16 vCPUs (AMD EPYC).", "r²SCAN+SOC single point with band energies (8 atoms, 120 k-points, with a search for the band edges over many further k-points): 7 s on 16 vCPUs (AMD EPYC).", "Together these used 4.5 vCPU-minutes.", "Of these, the runs added for a study of the band edges with spin–orbit coupling (methods run: r²SCAN+SOC) used 1.9 vCPU-minutes.", "A calculation may also rest on runs that weren't added for it."]}}